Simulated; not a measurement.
{"formula": "Rb3GdF6", "space_group": "C2/m", "property": "effective masses", "method": {"name": "r²SCAN without spin–orbit coupling or phonons, as the bare bands' conductivity masses, averaged over each edge's carriers at 300 K", "program": "The DFT code and BoltzTraP2 26.3.1", "known_error": "We have no test on magnets or on bands as narrow as its holes', whose masses depend strongly on the functional, and whose real carriers often hop as small polarons."}, "notes": ["A carrier's mass is the harmonic mean over directions.", "The distance to the next band is the least at one k-point, among the states within 0.1 eV of the edge.", "A density-of-states mass is that of one band with both spins which would hold as many carriers.", "Spin–orbit coupling on its heavy atoms can change the masses markedly.", "The moments are held in their order, which a real crystal may have lost at 300 K. Another order, even of nearly the same energy, can halve or double a heavy mass.", "Coordinates of k are in the reciprocal axes of the conventional cell.", "The remaining notes are on the crystal's structure and ground state.", "The gap of a halide in r²SCAN is typically 25 to 35% too narrow, by our tests.", "r²SCAN can choose the wrong magnetic order, or give one to a crystal that really has none."], "caution": "The crystal's structure or ground state is in some doubt; see the notes after the results.", "values": {"electron_mass_mₑ": 0.56, "electron_masses_by_direction_mₑ": {"at 9° from the normal to the bc plane": 0.53, "along b": 0.55, "at 9° from c": 0.59}, "electron_density_of_states_mass_mₑ": 0.37, "effective_density_of_conduction_states_at_300_K_per_cm3": 5.6e+18, "conduction_bottom_at": "Γ", "distance_to_the_next_conduction_band_of_its_spin_eV": 0.19, "distance_to_the_conduction_bottom_of_the_other_spin_eV": 0.06, "hole_mass_mₑ": 26, "hole_masses_by_direction_mₑ": {"at 5° from the normal to the bc plane": 16, "at 5° from c": 39, "along b": 40}, "hole_density_of_states_mass_mₑ": 21, "effective_density_of_valence_states_at_300_K_per_cm3": 2.4e+21, "valence_top_at": "zone-boundary point k = (0.5, 0.5, −0.5)", "distance_to_the_next_valence_band_of_its_spin_eV": 0.0, "distance_to_the_valence_top_of_the_other_spin_eV": 0.81}, "structure": {"cell": {"a": 11.447, "b": 6.668, "c": 6.787, "beta": 124}, "sites": [["Rb", "2a", 0, 0, 0], ["Rb", "4i", 0.2458, 0, 0.7246], ["Gd", "2d", 0, 0.5, 0.5], ["F", "4i", 0.2851, 0, 0.1671], ["F", "8j", 0.0697, 0.2684, 0.3522]], "relaxed_in": "r²SCAN", "starting_structure": "a calculated one from the Open Quantum Materials Database"}, "ground_state": {"method": "r²SCAN", "program": "dft", "energy_above_hull_meV_per_atom": 30, "magnetic_order": "ferromagnetic", "kind_of_order_is_decided_in_this_method": false}, "notes_on_the_results": {"notes": ["The valence band comes within 0.02 eV of its top at Γ too.", "The remaining notes are on the crystal's structure and ground state.", "Another structure of this formula, one built by analogy in space group P2_1/c, lies 8 meV per atom below the crystal.", "The magnetic order is undecided, since the lowest states are too close to rank with confidence."]}, "run_times": {"this_property": ["r²SCAN single point with band energies, 5 runs (10 atoms, 192 k-points, spin-polarised): from 18 s (bands at 76 k-points) to 47 s (bands at 320 k-points) on 16 vCPUs (Intel Xeon), summing to 2.4 min.", "BoltzTraP2, band interpolation and Boltzmann transport (10 atoms, 12 bands, 409 irreducible k-points): 8 s on 4 vCPUs (AMD EPYC).", "Together these used 38 vCPU-minutes."]}}